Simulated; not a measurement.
{"series": "the passivants of one O vacancy (at O189, a vacancy of O) in a stack of amorphous HfO₂ on amorphous SiO₂, by the passivant", "what_changes": "the passivant", "about": "These values are gathered from the members' own records, and the series may have further members that aren't given here. A pair of members is compared in the methods that have both. The methods disagree on it if two put it in opposite orders, each by more than any stated margin, and it's otherwise too close to tell if one is within that margin. Signs are counted likewise. A percentage is null where the mean size is within the margin. Agreement between methods doesn't show that they're right.", "quantities": [{"quantity": "the binding energy against the free atoms or radicals, in eV, with the Fermi level at mid-gap in amorphous HfO₂", "methods_and_checks": ["Plane-wave PAW DFT, with waves that fade out about a cutoff of 510 eV and end at 561, the one k-point (¼, ¼, ¼) and 0.01 eV of Gaussian smearing. The meta-GGA r²SCAN and the screened hybrid HSE06 each relaxed all the atoms, at a fixed lattice. The learned potential PET-MAD proposed the forms. Each defect is in its lowest held charge, and a group such as OH is whole unless a note says otherwise. A layer's band edges are calculated apart, in the same functional on a k-mesh, and lined up by the potential at its inner atoms. They are the bulk material's, and lack a thin layer's confinement, though a monolayer's are those of the lone sheet. A crystal's have r²SCAN's shift from spin–orbit coupling, which nothing else has, and a glass's lie in the tails of its bands. Against 10 measured activation energies of H₂'s reaction with dangling bonds and of the H's loss, with zero-point terms, HSE06 was 0.35 eV off on average (16% of their size). That missed our marks, but beat predicting no change between like cases. The others' mean misses were: HISS 0.36 eV (17%), r²SCAN 0.39 eV (18%). At the Si and Ge of a channel, its barriers counted from H₂ in the gas were on average 0.33 eV too low (21%), and its energies to free an H atom 0.48 eV too high (18%). Some of the measured barriers count from H₂ dissolved in the oxide, which could move that first error by 0.1 eV (6%) either way. Those are all in Si, SiGe, SiC or SiO₂, and no other material's, passivant's or step's energy was checked. r²SCAN's anharmonic X–H stretches were on average 2.6% from 12 measured ones, some of them on free surfaces. That failed our check, as it did no better between like cases than predicting no change. Against 10 measured levels of dangling bonds at Si and SiC under SiO₂, HSE06 was 0.58 eV off on average (28% of the gap). That failed our check, as it did no better between like cases than predicting no change. On Si its +1/0 levels were on average 0.31 eV too low (28%), and its 0/−1 levels 0.13 eV too high (12%). On SiC those of a C adatom over a second-layer C, which may not be the measured centre, were 2.01 eV too high (62%). Against 46 measured levels of main-group defects in bulk crystals, placed in the middle of such stacks' channels, HSE06 gave a value for 43, and was 0.13 eV off on average (7% of the gap). That missed our marks, but beat predicting no change between like cases. Against 24 measured levels of transition metals placed likewise, HSE06 was 0.18 eV off on average (13% of the gap). That passed our check. Against 9 measured levels in insulators, which are less surely assigned, HSE06 gave a value for 7, and was 0.54 eV off on average (8% of the insulator's calculated gap), mostly too low. That missed our marks, but beat predicting no change between like cases. Against 36 measured valence offsets at insulators, HSE06 was 0.73 eV off on average (36% of their size), mostly too low. That missed our marks, but beat predicting no change between like cases. HSE06's isotropic hyperfine couplings were a median of 22% from 9 measured ones. That missed our marks, but beat predicting no change between like cases. For amorphous HfO₂ on amorphous SiO₂, the HSE06 barrier for holes from amorphous HfO₂ into amorphous SiO₂, as a mean over its interfaces, is 0.37 eV (36%) under the median of 2 laboratories' measurements."], "members": [{"member": "2 F", "note": "At mid-gap HSE06 has the charge +2 when bare, and 0 with the passivant.", "HSE06": 9.61, "HISS": 9.64, "r²SCAN": 10.73}, {"member": "2 H", "note": "At mid-gap HSE06 has the charge +2 when bare, and +4 with the passivant. In HSE06's charge +4 the passivant has left the vacancy's neighbours, and bonds only to O194 and O119. That charge's energies and levels are those of the open vacancy with the passivant beside it. In HSE06's charge +3 the passivant has left the vacancy's neighbours, and bonds only to O194 and O119. That charge's energies and levels are those of the open vacancy with the passivant beside it.", "HSE06": 5.94, "HISS": 6.33, "r²SCAN": 5.71}, {"member": "Cl", "note": "At mid-gap HSE06 has the charge +2 when bare, and +1 with the passivant. With the passivant: In HSE06 these atoms have left their sites in the clean stack, by up to 1.7 Å: in charge +3 and −1, Cl226. The energies and levels of such a charge include that rearrangement. With the passivant: In charge −1 the atoms ended in different forms in HSE06 and r²SCAN, so part of their difference is one of structure.", "HSE06": 3.1, "HISS": 3.07, "r²SCAN": 3.59}, {"member": "F", "note": "At mid-gap HSE06 has the charge +2 when bare, and +1 with the passivant.", "HSE06": 5.85, "HISS": 5.93, "r²SCAN": 6.37}, {"member": "H", "note": "At mid-gap HSE06 has the charge +2 when bare, and +3 with the passivant. In HSE06's charge +3 the passivant has left the vacancy's neighbours, and bonds only to O107. That charge's energies and levels are those of the open vacancy with the passivant beside it. In HSE06's charge +2 the passivant has left the vacancy's neighbours, and bonds only to O119. That charge's energies and levels are those of the open vacancy with the passivant beside it.", "HSE06": 3.06, "HISS": 3.24, "r²SCAN": 3.04}, {"member": "N", "note": "At mid-gap HSE06 has the charge +2 when bare, and −1 with the passivant. In HSE06's charge +5 the passivant has left the vacancy's neighbours, and bonds only to O224 and O219. The vacancy has itself moved or spread, so that charge's energies and levels include a rearrangement, which the bare defect's may lack. In HSE06's charge +4 the passivated vacancy has moved or spread, by the test that the bare one has. Such a charge's energies and levels include that rearrangement. With the passivant: In HSE06 these atoms have left their sites in the clean stack, by up to 1.8 Å: in charge +5 and +4, Hf7 and O224; in charge +3 and +2, O181. The energies and levels of such a charge include that rearrangement. With the passivant: In HSE06's charge +5 and +4 the stack has rebonded well beyond the defect, and an atom over 5 Å away has moved by over 1 Å. Its energy and levels include that rearrangement. With the passivant: In HSE06 the far atoms' potential fits the model of charge +5 poorly, so its correction is less sure.", "HSE06": 3.82, "HISS": 3.18, "r²SCAN": 4.63}], "agreement": {"margin": 0.05, "all methods": {"on_each_member's_sign": {"agree": 6, "disagree": 0}, "on_each_pair's_order": {"agree": 12, "disagree": 3}}, "HISS against HSE06": {"on_each_member's_sign": {"agree": 6, "disagree": 0}, "on_each_pair's_order": {"agree": 13, "disagree": 1, "too_close_to_tell": 1}, "mean_difference": 0.00167, "mean_absolute_difference_as_percent_of_the_mean_size": 4.3, "mean_absolute_difference_in_changes_between_members_as_percent_of_their_mean_size": 13.5}, "r²SCAN against HSE06": {"on_each_member's_sign": {"agree": 6, "disagree": 0}, "on_each_pair's_order": {"agree": 13, "disagree": 1, "too_close_to_tell": 1}, "mean_difference": 0.448, "mean_absolute_difference_as_percent_of_the_mean_size": 10.2, "mean_absolute_difference_in_changes_between_members_as_percent_of_their_mean_size": 21.4}}}, {"quantity": "the energy that passivation takes up, in eV, with atoms exchanged with their elements and the Fermi level at mid-gap in amorphous HfO₂"}, {"quantity": "the level +4/+3 with the passivant, in eV over the valence edge of amorphous HfO₂", "methods_and_checks": ["Plane-wave PAW DFT, with waves that fade out about a cutoff of 510 eV and end at 561, the one k-point (¼, ¼, ¼) and 0.01 eV of Gaussian smearing. The meta-GGA r²SCAN and the screened hybrid HSE06 each relaxed all the atoms, at a fixed lattice. The learned potential PET-MAD proposed the forms. Each defect is in its lowest held charge, and a group such as OH is whole unless a note says otherwise. A layer's band edges are calculated apart, in the same functional on a k-mesh, and lined up by the potential at its inner atoms. They are the bulk material's, and lack a thin layer's confinement, though a monolayer's are those of the lone sheet. A crystal's have r²SCAN's shift from spin–orbit coupling, which nothing else has, and a glass's lie in the tails of its bands. Against 10 measured activation energies of H₂'s reaction with dangling bonds and of the H's loss, with zero-point terms, HSE06 was 0.35 eV off on average (16% of their size). That missed our marks, but beat predicting no change between like cases. The others' mean misses were: HISS 0.36 eV (17%), r²SCAN 0.39 eV (18%). At the Si and Ge of a channel, its barriers counted from H₂ in the gas were on average 0.33 eV too low (21%), and its energies to free an H atom 0.48 eV too high (18%). Some of the measured barriers count from H₂ dissolved in the oxide, which could move that first error by 0.1 eV (6%) either way. Those are all in Si, SiGe, SiC or SiO₂, and no other material's, passivant's or step's energy was checked. r²SCAN's anharmonic X–H stretches were on average 2.6% from 12 measured ones, some of them on free surfaces. That failed our check, as it did no better between like cases than predicting no change. Against 10 measured levels of dangling bonds at Si and SiC under SiO₂, HSE06 was 0.58 eV off on average (28% of the gap). That failed our check, as it did no better between like cases than predicting no change. On Si its +1/0 levels were on average 0.31 eV too low (28%), and its 0/−1 levels 0.13 eV too high (12%). On SiC those of a C adatom over a second-layer C, which may not be the measured centre, were 2.01 eV too high (62%). Against 46 measured levels of main-group defects in bulk crystals, placed in the middle of such stacks' channels, HSE06 gave a value for 43, and was 0.13 eV off on average (7% of the gap). That missed our marks, but beat predicting no change between like cases. Against 24 measured levels of transition metals placed likewise, HSE06 was 0.18 eV off on average (13% of the gap). That passed our check. Against 9 measured levels in insulators, which are less surely assigned, HSE06 gave a value for 7, and was 0.54 eV off on average (8% of the insulator's calculated gap), mostly too low. That missed our marks, but beat predicting no change between like cases. Against 36 measured valence offsets at insulators, HSE06 was 0.73 eV off on average (36% of their size), mostly too low. That missed our marks, but beat predicting no change between like cases. HSE06's isotropic hyperfine couplings were a median of 22% from 9 measured ones. That missed our marks, but beat predicting no change between like cases. For amorphous HfO₂ on amorphous SiO₂, the HSE06 barrier for holes from amorphous HfO₂ into amorphous SiO₂, as a mean over its interfaces, is 0.37 eV (36%) under the median of 2 laboratories' measurements."], "members": [{"member": "2 H", "note": "In HSE06 these two charges are never the lowest together. In HSE06's charge +4 the passivant has left the vacancy's neighbours, and bonds only to O194 and O119. That charge's energies and levels are those of the open vacancy with the passivant beside it. In HSE06's charge +3 the passivant has left the vacancy's neighbours, and bonds only to O194 and O119. That charge's energies and levels are those of the open vacancy with the passivant beside it.", "HSE06": 3.98, "HISS": 4.52, "TASK": 3.56, "r²SCAN": 3.2}, {"member": "N", "note": "In HSE06 these two charges are never the lowest together. In HSE06's charge +5 the passivant has left the vacancy's neighbours, and bonds only to O224 and O219. The vacancy has itself moved or spread, so that charge's energies and levels include a rearrangement, which the bare defect's may lack. In HSE06's charge +4 the passivated vacancy has moved or spread, by the test that the bare one has. Such a charge's energies and levels include that rearrangement. With the passivant: In HSE06 these atoms have left their sites in the clean stack, by up to 1.8 Å: in charge +5 and +4, Hf7 and O224; in charge +3 and +2, O181. The energies and levels of such a charge include that rearrangement. With the passivant: In HSE06's charge +5 and +4 the stack has rebonded well beyond the defect, and an atom over 5 Å away has moved by over 1 Å. Its energy and levels include that rearrangement. With the passivant: In HSE06 the far atoms' potential fits the model of charge +5 poorly, so its correction is less sure.", "HSE06": 2.12, "HISS": 2.6, "TASK": 1.02, "r²SCAN": 1.3}], "agreement": {"margin": 0.05, "HISS against HSE06": {"on_each_member's_sign": {"agree": 2, "disagree": 0}, "on_each_pair's_order": {"agree": 1, "disagree": 0}, "mean_difference": 0.51, "mean_absolute_difference_as_percent_of_the_mean_size": 16.7, "mean_absolute_difference_in_changes_between_members_as_percent_of_their_mean_size": 3.2}, "TASK against HSE06": {"on_each_member's_sign": {"agree": 2, "disagree": 0}, "on_each_pair's_order": {"agree": 1, "disagree": 0}, "mean_difference": -0.76, "mean_absolute_difference_as_percent_of_the_mean_size": 24.9, "mean_absolute_difference_in_changes_between_members_as_percent_of_their_mean_size": 36.6}, "r²SCAN against HSE06": {"on_each_member's_sign": {"agree": 2, "disagree": 0}, "on_each_pair's_order": {"agree": 1, "disagree": 0}, "mean_difference": -0.8, "mean_absolute_difference_as_percent_of_the_mean_size": 26.2, "mean_absolute_difference_in_changes_between_members_as_percent_of_their_mean_size": 2.2}}}, {"quantity": "the level +4/+2 with the passivant, in eV over the valence edge of amorphous HfO₂", "methods_and_checks": ["Plane-wave PAW DFT, with waves that fade out about a cutoff of 510 eV and end at 561, the one k-point (¼, ¼, ¼) and 0.01 eV of Gaussian smearing. The meta-GGA r²SCAN and the screened hybrid HSE06 each relaxed all the atoms, at a fixed lattice. The learned potential PET-MAD proposed the forms. Each defect is in its lowest held charge, and a group such as OH is whole unless a note says otherwise. A layer's band edges are calculated apart, in the same functional on a k-mesh, and lined up by the potential at its inner atoms. They are the bulk material's, and lack a thin layer's confinement, though a monolayer's are those of the lone sheet. A crystal's have r²SCAN's shift from spin–orbit coupling, which nothing else has, and a glass's lie in the tails of its bands. Against 10 measured activation energies of H₂'s reaction with dangling bonds and of the H's loss, with zero-point terms, HSE06 was 0.35 eV off on average (16% of their size). That missed our marks, but beat predicting no change between like cases. The others' mean misses were: HISS 0.36 eV (17%), r²SCAN 0.39 eV (18%). At the Si and Ge of a channel, its barriers counted from H₂ in the gas were on average 0.33 eV too low (21%), and its energies to free an H atom 0.48 eV too high (18%). Some of the measured barriers count from H₂ dissolved in the oxide, which could move that first error by 0.1 eV (6%) either way. Those are all in Si, SiGe, SiC or SiO₂, and no other material's, passivant's or step's energy was checked. r²SCAN's anharmonic X–H stretches were on average 2.6% from 12 measured ones, some of them on free surfaces. That failed our check, as it did no better between like cases than predicting no change. Against 10 measured levels of dangling bonds at Si and SiC under SiO₂, HSE06 was 0.58 eV off on average (28% of the gap). That failed our check, as it did no better between like cases than predicting no change. On Si its +1/0 levels were on average 0.31 eV too low (28%), and its 0/−1 levels 0.13 eV too high (12%). On SiC those of a C adatom over a second-layer C, which may not be the measured centre, were 2.01 eV too high (62%). Against 46 measured levels of main-group defects in bulk crystals, placed in the middle of such stacks' channels, HSE06 gave a value for 43, and was 0.13 eV off on average (7% of the gap). That missed our marks, but beat predicting no change between like cases. Against 24 measured levels of transition metals placed likewise, HSE06 was 0.18 eV off on average (13% of the gap). That passed our check. Against 9 measured levels in insulators, which are less surely assigned, HSE06 gave a value for 7, and was 0.54 eV off on average (8% of the insulator's calculated gap), mostly too low. That missed our marks, but beat predicting no change between like cases. Against 36 measured valence offsets at insulators, HSE06 was 0.73 eV off on average (36% of their size), mostly too low. That missed our marks, but beat predicting no change between like cases. HSE06's isotropic hyperfine couplings were a median of 22% from 9 measured ones. That missed our marks, but beat predicting no change between like cases. For amorphous HfO₂ on amorphous SiO₂, the HSE06 barrier for holes from amorphous HfO₂ into amorphous SiO₂, as a mean over its interfaces, is 0.37 eV (36%) under the median of 2 laboratories' measurements."], "members": [{"member": "2 H", "note": "In HSE06's charge +4 the passivant has left the vacancy's neighbours, and bonds only to O194 and O119. That charge's energies and levels are those of the open vacancy with the passivant beside it. In HSE06's charge +3 the passivant has left the vacancy's neighbours, and bonds only to O194 and O119. That charge's energies and levels are those of the open vacancy with the passivant beside it.", "HSE06": 2.93, "HISS": 3.46, "TASK": 2.39, "r²SCAN": 2.14}, {"member": "N", "note": "In HSE06's charge +5 the passivant has left the vacancy's neighbours, and bonds only to O224 and O219. The vacancy has itself moved or spread, so that charge's energies and levels include a rearrangement, which the bare defect's may lack. In HSE06's charge +4 the passivated vacancy has moved or spread, by the test that the bare one has. Such a charge's energies and levels include that rearrangement. With the passivant: In HSE06 these atoms have left their sites in the clean stack, by up to 1.8 Å: in charge +5 and +4, Hf7 and O224; in charge +3 and +2, O181. The energies and levels of such a charge include that rearrangement. With the passivant: In HSE06's charge +5 and +4 the stack has rebonded well beyond the defect, and an atom over 5 Å away has moved by over 1 Å. Its energy and levels include that rearrangement. With the passivant: In HSE06 the far atoms' potential fits the model of charge +5 poorly, so its correction is less sure.", "HSE06": 2.02, "HISS": 2.54, "TASK": 1.29, "r²SCAN": 1.24}], "agreement": {"margin": 0.05, "HISS against HSE06": {"on_each_member's_sign": {"agree": 2, "disagree": 0}, "on_each_pair's_order": {"agree": 1, "disagree": 0}, "mean_difference": 0.525, "mean_absolute_difference_as_percent_of_the_mean_size": 21.2, "mean_absolute_difference_in_changes_between_members_as_percent_of_their_mean_size": 1.1}, "TASK against HSE06": {"on_each_member's_sign": {"agree": 2, "disagree": 0}, "on_each_pair's_order": {"agree": 1, "disagree": 0}, "mean_difference": -0.635, "mean_absolute_difference_as_percent_of_the_mean_size": 25.7, "mean_absolute_difference_in_changes_between_members_as_percent_of_their_mean_size": 20.9}, "r²SCAN against HSE06": {"on_each_member's_sign": {"agree": 2, "disagree": 0}, "on_each_pair's_order": {"agree": 1, "disagree": 0}, "mean_difference": -0.785, "mean_absolute_difference_as_percent_of_the_mean_size": 31.7, "mean_absolute_difference_in_changes_between_members_as_percent_of_their_mean_size": 1.1}}}, {"quantity": "the level +3/+2 with the passivant, in eV over the valence edge of amorphous HfO₂", "methods_and_checks": ["Plane-wave PAW DFT, with waves that fade out about a cutoff of 510 eV and end at 561, the one k-point (¼, ¼, ¼) and 0.01 eV of Gaussian smearing. The meta-GGA r²SCAN and the screened hybrid HSE06 each relaxed all the atoms, at a fixed lattice. The learned potential PET-MAD proposed the forms. Each defect is in its lowest held charge, and a group such as OH is whole unless a note says otherwise. A layer's band edges are calculated apart, in the same functional on a k-mesh, and lined up by the potential at its inner atoms. They are the bulk material's, and lack a thin layer's confinement, though a monolayer's are those of the lone sheet. A crystal's have r²SCAN's shift from spin–orbit coupling, which nothing else has, and a glass's lie in the tails of its bands. Against 10 measured activation energies of H₂'s reaction with dangling bonds and of the H's loss, with zero-point terms, HSE06 was 0.35 eV off on average (16% of their size). That missed our marks, but beat predicting no change between like cases. The others' mean misses were: HISS 0.36 eV (17%), r²SCAN 0.39 eV (18%). At the Si and Ge of a channel, its barriers counted from H₂ in the gas were on average 0.33 eV too low (21%), and its energies to free an H atom 0.48 eV too high (18%). Some of the measured barriers count from H₂ dissolved in the oxide, which could move that first error by 0.1 eV (6%) either way. Those are all in Si, SiGe, SiC or SiO₂, and no other material's, passivant's or step's energy was checked. r²SCAN's anharmonic X–H stretches were on average 2.6% from 12 measured ones, some of them on free surfaces. That failed our check, as it did no better between like cases than predicting no change. Against 10 measured levels of dangling bonds at Si and SiC under SiO₂, HSE06 was 0.58 eV off on average (28% of the gap). That failed our check, as it did no better between like cases than predicting no change. On Si its +1/0 levels were on average 0.31 eV too low (28%), and its 0/−1 levels 0.13 eV too high (12%). On SiC those of a C adatom over a second-layer C, which may not be the measured centre, were 2.01 eV too high (62%). Against 46 measured levels of main-group defects in bulk crystals, placed in the middle of such stacks' channels, HSE06 gave a value for 43, and was 0.13 eV off on average (7% of the gap). That missed our marks, but beat predicting no change between like cases. Against 24 measured levels of transition metals placed likewise, HSE06 was 0.18 eV off on average (13% of the gap). That passed our check. Against 9 measured levels in insulators, which are less surely assigned, HSE06 gave a value for 7, and was 0.54 eV off on average (8% of the insulator's calculated gap), mostly too low. That missed our marks, but beat predicting no change between like cases. Against 36 measured valence offsets at insulators, HSE06 was 0.73 eV off on average (36% of their size), mostly too low. That missed our marks, but beat predicting no change between like cases. HSE06's isotropic hyperfine couplings were a median of 22% from 9 measured ones. That missed our marks, but beat predicting no change between like cases. For amorphous HfO₂ on amorphous SiO₂, the HSE06 barrier for holes from amorphous HfO₂ into amorphous SiO₂, as a mean over its interfaces, is 0.37 eV (36%) under the median of 2 laboratories' measurements."], "members": [{"member": "2 H", "note": "In HSE06 these two charges are never the lowest together. In HSE06's charge +4 the passivant has left the vacancy's neighbours, and bonds only to O194 and O119. That charge's energies and levels are those of the open vacancy with the passivant beside it. In HSE06's charge +3 the passivant has left the vacancy's neighbours, and bonds only to O194 and O119. That charge's energies and levels are those of the open vacancy with the passivant beside it.", "HSE06": 1.88, "HISS": 2.39, "TASK": 1.21, "r²SCAN": 1.07}, {"member": "Cl", "note": "In HSE06 these two charges are never the lowest together. With the passivant: In HSE06 these atoms have left their sites in the clean stack, by up to 1.7 Å: in charge +3 and −1, Cl226. The energies and levels of such a charge include that rearrangement. With the passivant: In charge −1 the atoms ended in different forms in HSE06 and r²SCAN, so part of their difference is one of structure.", "HSE06": 1.15, "HISS": 1.62, "TASK": 0.0}, {"member": "H", "note": "In HSE06 these two charges are never the lowest together. In HSE06's charge +3 the passivant has left the vacancy's neighbours, and bonds only to O107. That charge's energies and levels are those of the open vacancy with the passivant beside it. In HSE06's charge +2 the passivant has left the vacancy's neighbours, and bonds only to O119. That charge's energies and levels are those of the open vacancy with the passivant beside it.", "HSE06": 4.0, "HISS": 4.51, "TASK": 3.76, "r²SCAN": 3.18}, {"member": "N", "note": "In HSE06 these two charges are never the lowest together. In HSE06's charge +5 the passivant has left the vacancy's neighbours, and bonds only to O224 and O219. The vacancy has itself moved or spread, so that charge's energies and levels include a rearrangement, which the bare defect's may lack. In HSE06's charge +4 the passivated vacancy has moved or spread, by the test that the bare one has. Such a charge's energies and levels include that rearrangement. With the passivant: In HSE06 these atoms have left their sites in the clean stack, by up to 1.8 Å: in charge +5 and +4, Hf7 and O224; in charge +3 and +2, O181. The energies and levels of such a charge include that rearrangement. With the passivant: In HSE06's charge +5 and +4 the stack has rebonded well beyond the defect, and an atom over 5 Å away has moved by over 1 Å. Its energy and levels include that rearrangement. With the passivant: In HSE06 the far atoms' potential fits the model of charge +5 poorly, so its correction is less sure.", "HSE06": 1.92, "HISS": 2.48, "TASK": 1.56, "r²SCAN": 1.18}], "agreement": {"margin": 0.05, "HISS against HSE06": {"on_each_member's_sign": {"agree": 4, "disagree": 0}, "on_each_pair's_order": {"agree": 5, "disagree": 0, "too_close_to_tell": 1}, "mean_difference": 0.513, "mean_absolute_difference_as_percent_of_the_mean_size": 22.9, "mean_absolute_difference_in_changes_between_members_as_percent_of_their_mean_size": 3.1}, "TASK against HSE06": {"on_each_member's_sign": {"agree": 3, "disagree": 0, "too_close_to_tell": 1}, "on_each_pair's_order": {"agree": 5, "disagree": 0, "too_close_to_tell": 1}, "mean_difference": -0.605, "mean_absolute_difference_as_percent_of_the_mean_size": 27.0, "mean_absolute_difference_in_changes_between_members_as_percent_of_their_mean_size": 35.4}, "r²SCAN against HSE06": {"on_each_member's_sign": {"agree": 3, "disagree": 0}, "on_each_pair's_order": {"agree": 2, "disagree": 0, "too_close_to_tell": 1}, "mean_difference": -0.79, "mean_absolute_difference_as_percent_of_the_mean_size": 30.4, "mean_absolute_difference_in_changes_between_members_as_percent_of_their_mean_size": 3.8}}}, {"quantity": "the level +2/+1 with the passivant, in eV over the valence edge of amorphous HfO₂", "methods_and_checks": ["Plane-wave PAW DFT, with waves that fade out about a cutoff of 510 eV and end at 561, the one k-point (¼, ¼, ¼) and 0.01 eV of Gaussian smearing. The meta-GGA r²SCAN and the screened hybrid HSE06 each relaxed all the atoms, at a fixed lattice. The learned potential PET-MAD proposed the forms. Each defect is in its lowest held charge, and a group such as OH is whole unless a note says otherwise. A layer's band edges are calculated apart, in the same functional on a k-mesh, and lined up by the potential at its inner atoms. They are the bulk material's, and lack a thin layer's confinement, though a monolayer's are those of the lone sheet. A crystal's have r²SCAN's shift from spin–orbit coupling, which nothing else has, and a glass's lie in the tails of its bands. Against 10 measured activation energies of H₂'s reaction with dangling bonds and of the H's loss, with zero-point terms, HSE06 was 0.35 eV off on average (16% of their size). That missed our marks, but beat predicting no change between like cases. The others' mean misses were: HISS 0.36 eV (17%), r²SCAN 0.39 eV (18%). At the Si and Ge of a channel, its barriers counted from H₂ in the gas were on average 0.33 eV too low (21%), and its energies to free an H atom 0.48 eV too high (18%). Some of the measured barriers count from H₂ dissolved in the oxide, which could move that first error by 0.1 eV (6%) either way. Those are all in Si, SiGe, SiC or SiO₂, and no other material's, passivant's or step's energy was checked. r²SCAN's anharmonic X–H stretches were on average 2.6% from 12 measured ones, some of them on free surfaces. That failed our check, as it did no better between like cases than predicting no change. Against 10 measured levels of dangling bonds at Si and SiC under SiO₂, HSE06 was 0.58 eV off on average (28% of the gap). That failed our check, as it did no better between like cases than predicting no change. On Si its +1/0 levels were on average 0.31 eV too low (28%), and its 0/−1 levels 0.13 eV too high (12%). On SiC those of a C adatom over a second-layer C, which may not be the measured centre, were 2.01 eV too high (62%). Against 46 measured levels of main-group defects in bulk crystals, placed in the middle of such stacks' channels, HSE06 gave a value for 43, and was 0.13 eV off on average (7% of the gap). That missed our marks, but beat predicting no change between like cases. Against 24 measured levels of transition metals placed likewise, HSE06 was 0.18 eV off on average (13% of the gap). That passed our check. Against 9 measured levels in insulators, which are less surely assigned, HSE06 gave a value for 7, and was 0.54 eV off on average (8% of the insulator's calculated gap), mostly too low. That missed our marks, but beat predicting no change between like cases. Against 36 measured valence offsets at insulators, HSE06 was 0.73 eV off on average (36% of their size), mostly too low. That missed our marks, but beat predicting no change between like cases. HSE06's isotropic hyperfine couplings were a median of 22% from 9 measured ones. That missed our marks, but beat predicting no change between like cases. For amorphous HfO₂ on amorphous SiO₂, the HSE06 barrier for holes from amorphous HfO₂ into amorphous SiO₂, as a mean over its interfaces, is 0.37 eV (36%) under the median of 2 laboratories' measurements."], "members": [{"member": "2 H", "note": "In HSE06 these two charges are never the lowest together. In HSE06's charge +4 the passivant has left the vacancy's neighbours, and bonds only to O194 and O119. That charge's energies and levels are those of the open vacancy with the passivant beside it. In HSE06's charge +3 the passivant has left the vacancy's neighbours, and bonds only to O194 and O119. That charge's energies and levels are those of the open vacancy with the passivant beside it.", "HSE06": 4.9, "HISS": 5.58, "TASK": 4.51, "r²SCAN": 4.06}, {"member": "Cl", "note": "In HSE06 these two charges are never the lowest together. With the passivant: In HSE06 these atoms have left their sites in the clean stack, by up to 1.7 Å: in charge +3 and −1, Cl226. The energies and levels of such a charge include that rearrangement. With the passivant: In charge −1 the atoms ended in different forms in HSE06 and r²SCAN, so part of their difference is one of structure.", "HSE06": 0.49, "HISS": 0.9, "TASK": -0.09, "r²SCAN": -0.06}, {"member": "H", "note": "In HSE06 these two charges are never the lowest together. In HSE06's charge +3 the passivant has left the vacancy's neighbours, and bonds only to O107. That charge's energies and levels are those of the open vacancy with the passivant beside it. In HSE06's charge +2 the passivant has left the vacancy's neighbours, and bonds only to O119. That charge's energies and levels are those of the open vacancy with the passivant beside it.", "HSE06": 1.87, "HISS": 2.4, "TASK": 0.8, "r²SCAN": 1.05}, {"member": "N", "note": "In HSE06 these two charges are never the lowest together. In HSE06's charge +5 the passivant has left the vacancy's neighbours, and bonds only to O224 and O219. The vacancy has itself moved or spread, so that charge's energies and levels include a rearrangement, which the bare defect's may lack. In HSE06's charge +4 the passivated vacancy has moved or spread, by the test that the bare one has. Such a charge's energies and levels include that rearrangement. With the passivant: In HSE06 these atoms have left their sites in the clean stack, by up to 1.8 Å: in charge +5 and +4, Hf7 and O224; in charge +3 and +2, O181. The energies and levels of such a charge include that rearrangement. With the passivant: In HSE06's charge +5 and +4 the stack has rebonded well beyond the defect, and an atom over 5 Å away has moved by over 1 Å. Its energy and levels include that rearrangement. With the passivant: In HSE06 the far atoms' potential fits the model of charge +5 poorly, so its correction is less sure.", "HSE06": 2.25, "HISS": 2.79, "TASK": 1.53, "r²SCAN": 1.42}], "agreement": {"margin": 0.05, "HISS against HSE06": {"on_each_member's_sign": {"agree": 4, "disagree": 0}, "on_each_pair's_order": {"agree": 6, "disagree": 0}, "mean_difference": 0.54, "mean_absolute_difference_as_percent_of_the_mean_size": 22.7, "mean_absolute_difference_in_changes_between_members_as_percent_of_their_mean_size": 6.0}, "TASK against HSE06": {"on_each_member's_sign": {"agree": 3, "disagree": 1}, "on_each_pair's_order": {"agree": 6, "disagree": 0}, "mean_difference": -0.69, "mean_absolute_difference_as_percent_of_the_mean_size": 29.0, "mean_absolute_difference_in_changes_between_members_as_percent_of_their_mean_size": 16.0}, "r²SCAN against HSE06": {"on_each_member's_sign": {"agree": 3, "disagree": 1}, "on_each_pair's_order": {"agree": 6, "disagree": 0}, "mean_difference": -0.76, "mean_absolute_difference_as_percent_of_the_mean_size": 32.0, "mean_absolute_difference_in_changes_between_members_as_percent_of_their_mean_size": 6.5}}}, {"quantity": "the level +2/0 with the passivant, in eV over the valence edge of amorphous HfO₂", "methods_and_checks": ["Plane-wave PAW DFT, with waves that fade out about a cutoff of 510 eV and end at 561, the one k-point (¼, ¼, ¼) and 0.01 eV of Gaussian smearing. The meta-GGA r²SCAN and the screened hybrid HSE06 each relaxed all the atoms, at a fixed lattice. The learned potential PET-MAD proposed the forms. Each defect is in its lowest held charge, and a group such as OH is whole unless a note says otherwise. A layer's band edges are calculated apart, in the same functional on a k-mesh, and lined up by the potential at its inner atoms. They are the bulk material's, and lack a thin layer's confinement, though a monolayer's are those of the lone sheet. A crystal's have r²SCAN's shift from spin–orbit coupling, which nothing else has, and a glass's lie in the tails of its bands. Against 10 measured activation energies of H₂'s reaction with dangling bonds and of the H's loss, with zero-point terms, HSE06 was 0.35 eV off on average (16% of their size). That missed our marks, but beat predicting no change between like cases. The others' mean misses were: HISS 0.36 eV (17%), r²SCAN 0.39 eV (18%). At the Si and Ge of a channel, its barriers counted from H₂ in the gas were on average 0.33 eV too low (21%), and its energies to free an H atom 0.48 eV too high (18%). Some of the measured barriers count from H₂ dissolved in the oxide, which could move that first error by 0.1 eV (6%) either way. Those are all in Si, SiGe, SiC or SiO₂, and no other material's, passivant's or step's energy was checked. r²SCAN's anharmonic X–H stretches were on average 2.6% from 12 measured ones, some of them on free surfaces. That failed our check, as it did no better between like cases than predicting no change. Against 10 measured levels of dangling bonds at Si and SiC under SiO₂, HSE06 was 0.58 eV off on average (28% of the gap). That failed our check, as it did no better between like cases than predicting no change. On Si its +1/0 levels were on average 0.31 eV too low (28%), and its 0/−1 levels 0.13 eV too high (12%). On SiC those of a C adatom over a second-layer C, which may not be the measured centre, were 2.01 eV too high (62%). Against 46 measured levels of main-group defects in bulk crystals, placed in the middle of such stacks' channels, HSE06 gave a value for 43, and was 0.13 eV off on average (7% of the gap). That missed our marks, but beat predicting no change between like cases. Against 24 measured levels of transition metals placed likewise, HSE06 was 0.18 eV off on average (13% of the gap). That passed our check. Against 9 measured levels in insulators, which are less surely assigned, HSE06 gave a value for 7, and was 0.54 eV off on average (8% of the insulator's calculated gap), mostly too low. That missed our marks, but beat predicting no change between like cases. Against 36 measured valence offsets at insulators, HSE06 was 0.73 eV off on average (36% of their size), mostly too low. That missed our marks, but beat predicting no change between like cases. HSE06's isotropic hyperfine couplings were a median of 22% from 9 measured ones. That missed our marks, but beat predicting no change between like cases. For amorphous HfO₂ on amorphous SiO₂, the HSE06 barrier for holes from amorphous HfO₂ into amorphous SiO₂, as a mean over its interfaces, is 0.37 eV (36%) under the median of 2 laboratories' measurements."], "members": [{"member": "2 H", "note": "In HSE06's charge +4 the passivant has left the vacancy's neighbours, and bonds only to O194 and O119. That charge's energies and levels are those of the open vacancy with the passivant beside it. In HSE06's charge +3 the passivant has left the vacancy's neighbours, and bonds only to O194 and O119. That charge's energies and levels are those of the open vacancy with the passivant beside it.", "HSE06": 3.68, "HISS": 4.26, "TASK": 3.23, "r²SCAN": 2.83}, {"member": "N", "note": "In HSE06's charge +5 the passivant has left the vacancy's neighbours, and bonds only to O224 and O219. The vacancy has itself moved or spread, so that charge's energies and levels include a rearrangement, which the bare defect's may lack. In HSE06's charge +4 the passivated vacancy has moved or spread, by the test that the bare one has. Such a charge's energies and levels include that rearrangement. With the passivant: In HSE06 these atoms have left their sites in the clean stack, by up to 1.8 Å: in charge +5 and +4, Hf7 and O224; in charge +3 and +2, O181. The energies and levels of such a charge include that rearrangement. With the passivant: In HSE06's charge +5 and +4 the stack has rebonded well beyond the defect, and an atom over 5 Å away has moved by over 1 Å. Its energy and levels include that rearrangement. With the passivant: In HSE06 the far atoms' potential fits the model of charge +5 poorly, so its correction is less sure.", "HSE06": 2.09, "HISS": 2.55, "TASK": 1.36, "r²SCAN": 1.21}], "agreement": {"margin": 0.05, "HISS against HSE06": {"on_each_member's_sign": {"agree": 2, "disagree": 0}, "on_each_pair's_order": {"agree": 1, "disagree": 0}, "mean_difference": 0.52, "mean_absolute_difference_as_percent_of_the_mean_size": 18.0, "mean_absolute_difference_in_changes_between_members_as_percent_of_their_mean_size": 7.5}, "TASK against HSE06": {"on_each_member's_sign": {"agree": 2, "disagree": 0}, "on_each_pair's_order": {"agree": 1, "disagree": 0}, "mean_difference": -0.59, "mean_absolute_difference_as_percent_of_the_mean_size": 20.5, "mean_absolute_difference_in_changes_between_members_as_percent_of_their_mean_size": 17.6}, "r²SCAN against HSE06": {"on_each_member's_sign": {"agree": 2, "disagree": 0}, "on_each_pair's_order": {"agree": 1, "disagree": 0}, "mean_difference": -0.865, "mean_absolute_difference_as_percent_of_the_mean_size": 30.0, "mean_absolute_difference_in_changes_between_members_as_percent_of_their_mean_size": 1.9}}}, {"quantity": "the level +1/0 with the passivant, in eV over the valence edge of amorphous HfO₂", "methods_and_checks": ["Plane-wave PAW DFT, with waves that fade out about a cutoff of 510 eV and end at 561, the one k-point (¼, ¼, ¼) and 0.01 eV of Gaussian smearing. The meta-GGA r²SCAN and the screened hybrid HSE06 each relaxed all the atoms, at a fixed lattice. The learned potential PET-MAD proposed the forms. Each defect is in its lowest held charge, and a group such as OH is whole unless a note says otherwise. A layer's band edges are calculated apart, in the same functional on a k-mesh, and lined up by the potential at its inner atoms. They are the bulk material's, and lack a thin layer's confinement, though a monolayer's are those of the lone sheet. A crystal's have r²SCAN's shift from spin–orbit coupling, which nothing else has, and a glass's lie in the tails of its bands. Against 10 measured activation energies of H₂'s reaction with dangling bonds and of the H's loss, with zero-point terms, HSE06 was 0.35 eV off on average (16% of their size). That missed our marks, but beat predicting no change between like cases. The others' mean misses were: HISS 0.36 eV (17%), r²SCAN 0.39 eV (18%). At the Si and Ge of a channel, its barriers counted from H₂ in the gas were on average 0.33 eV too low (21%), and its energies to free an H atom 0.48 eV too high (18%). Some of the measured barriers count from H₂ dissolved in the oxide, which could move that first error by 0.1 eV (6%) either way. Those are all in Si, SiGe, SiC or SiO₂, and no other material's, passivant's or step's energy was checked. r²SCAN's anharmonic X–H stretches were on average 2.6% from 12 measured ones, some of them on free surfaces. That failed our check, as it did no better between like cases than predicting no change. Against 10 measured levels of dangling bonds at Si and SiC under SiO₂, HSE06 was 0.58 eV off on average (28% of the gap). That failed our check, as it did no better between like cases than predicting no change. On Si its +1/0 levels were on average 0.31 eV too low (28%), and its 0/−1 levels 0.13 eV too high (12%). On SiC those of a C adatom over a second-layer C, which may not be the measured centre, were 2.01 eV too high (62%). Against 46 measured levels of main-group defects in bulk crystals, placed in the middle of such stacks' channels, HSE06 gave a value for 43, and was 0.13 eV off on average (7% of the gap). That missed our marks, but beat predicting no change between like cases. Against 24 measured levels of transition metals placed likewise, HSE06 was 0.18 eV off on average (13% of the gap). That passed our check. Against 9 measured levels in insulators, which are less surely assigned, HSE06 gave a value for 7, and was 0.54 eV off on average (8% of the insulator's calculated gap), mostly too low. That missed our marks, but beat predicting no change between like cases. Against 36 measured valence offsets at insulators, HSE06 was 0.73 eV off on average (36% of their size), mostly too low. That missed our marks, but beat predicting no change between like cases. HSE06's isotropic hyperfine couplings were a median of 22% from 9 measured ones. That missed our marks, but beat predicting no change between like cases. For amorphous HfO₂ on amorphous SiO₂, the HSE06 barrier for holes from amorphous HfO₂ into amorphous SiO₂, as a mean over its interfaces, is 0.37 eV (36%) under the median of 2 laboratories' measurements."], "members": [{"member": "2 H", "note": "In HSE06 these two charges are never the lowest together. In HSE06's charge +4 the passivant has left the vacancy's neighbours, and bonds only to O194 and O119. That charge's energies and levels are those of the open vacancy with the passivant beside it. In HSE06's charge +3 the passivant has left the vacancy's neighbours, and bonds only to O194 and O119. That charge's energies and levels are those of the open vacancy with the passivant beside it.", "HSE06": 2.47, "HISS": 2.94, "TASK": 1.95, "r²SCAN": 1.61}, {"member": "Cl", "note": "With the passivant: In HSE06 these atoms have left their sites in the clean stack, by up to 1.7 Å: in charge +3 and −1, Cl226. The energies and levels of such a charge include that rearrangement. With the passivant: In charge −1 the atoms ended in different forms in HSE06 and r²SCAN, so part of their difference is one of structure.", "HSE06": 4.92, "HISS": 5.55, "TASK": 4.58, "r²SCAN": 4.09}, {"member": "N", "note": "In HSE06 these two charges are never the lowest together. In HSE06's charge +5 the passivant has left the vacancy's neighbours, and bonds only to O224 and O219. The vacancy has itself moved or spread, so that charge's energies and levels include a rearrangement, which the bare defect's may lack. In HSE06's charge +4 the passivated vacancy has moved or spread, by the test that the bare one has. Such a charge's energies and levels include that rearrangement. With the passivant: In HSE06 these atoms have left their sites in the clean stack, by up to 1.8 Å: in charge +5 and +4, Hf7 and O224; in charge +3 and +2, O181. The energies and levels of such a charge include that rearrangement. With the passivant: In HSE06's charge +5 and +4 the stack has rebonded well beyond the defect, and an atom over 5 Å away has moved by over 1 Å. Its energy and levels include that rearrangement. With the passivant: In HSE06 the far atoms' potential fits the model of charge +5 poorly, so its correction is less sure.", "HSE06": 1.92, "HISS": 2.32, "TASK": 1.19, "r²SCAN": 1.0}], "agreement": {"margin": 0.05, "HISS against HSE06": {"on_each_member's_sign": {"agree": 3, "disagree": 0}, "on_each_pair's_order": {"agree": 3, "disagree": 0}, "mean_difference": 0.5, "mean_absolute_difference_as_percent_of_the_mean_size": 16.1, "mean_absolute_difference_in_changes_between_members_as_percent_of_their_mean_size": 7.7}, "TASK against HSE06": {"on_each_member's_sign": {"agree": 3, "disagree": 0}, "on_each_pair's_order": {"agree": 3, "disagree": 0}, "mean_difference": -0.53, "mean_absolute_difference_as_percent_of_the_mean_size": 17.1, "mean_absolute_difference_in_changes_between_members_as_percent_of_their_mean_size": 13.0}, "r²SCAN against HSE06": {"on_each_member's_sign": {"agree": 3, "disagree": 0}, "on_each_pair's_order": {"agree": 3, "disagree": 0}, "mean_difference": -0.87, "mean_absolute_difference_as_percent_of_the_mean_size": 28.0, "mean_absolute_difference_in_changes_between_members_as_percent_of_their_mean_size": 3.0}}}, {"quantity": "the level 0/−1 with the passivant, in eV over the valence edge of amorphous HfO₂", "methods_and_checks": ["Plane-wave PAW DFT, with waves that fade out about a cutoff of 510 eV and end at 561, the one k-point (¼, ¼, ¼) and 0.01 eV of Gaussian smearing. The meta-GGA r²SCAN and the screened hybrid HSE06 each relaxed all the atoms, at a fixed lattice. The learned potential PET-MAD proposed the forms. Each defect is in its lowest held charge, and a group such as OH is whole unless a note says otherwise. A layer's band edges are calculated apart, in the same functional on a k-mesh, and lined up by the potential at its inner atoms. They are the bulk material's, and lack a thin layer's confinement, though a monolayer's are those of the lone sheet. A crystal's have r²SCAN's shift from spin–orbit coupling, which nothing else has, and a glass's lie in the tails of its bands. Against 10 measured activation energies of H₂'s reaction with dangling bonds and of the H's loss, with zero-point terms, HSE06 was 0.35 eV off on average (16% of their size). That missed our marks, but beat predicting no change between like cases. The others' mean misses were: HISS 0.36 eV (17%), r²SCAN 0.39 eV (18%). At the Si and Ge of a channel, its barriers counted from H₂ in the gas were on average 0.33 eV too low (21%), and its energies to free an H atom 0.48 eV too high (18%). Some of the measured barriers count from H₂ dissolved in the oxide, which could move that first error by 0.1 eV (6%) either way. Those are all in Si, SiGe, SiC or SiO₂, and no other material's, passivant's or step's energy was checked. r²SCAN's anharmonic X–H stretches were on average 2.6% from 12 measured ones, some of them on free surfaces. That failed our check, as it did no better between like cases than predicting no change. Against 10 measured levels of dangling bonds at Si and SiC under SiO₂, HSE06 was 0.58 eV off on average (28% of the gap). That failed our check, as it did no better between like cases than predicting no change. On Si its +1/0 levels were on average 0.31 eV too low (28%), and its 0/−1 levels 0.13 eV too high (12%). On SiC those of a C adatom over a second-layer C, which may not be the measured centre, were 2.01 eV too high (62%). Against 46 measured levels of main-group defects in bulk crystals, placed in the middle of such stacks' channels, HSE06 gave a value for 43, and was 0.13 eV off on average (7% of the gap). That missed our marks, but beat predicting no change between like cases. Against 24 measured levels of transition metals placed likewise, HSE06 was 0.18 eV off on average (13% of the gap). That passed our check. Against 9 measured levels in insulators, which are less surely assigned, HSE06 gave a value for 7, and was 0.54 eV off on average (8% of the insulator's calculated gap), mostly too low. That missed our marks, but beat predicting no change between like cases. Against 36 measured valence offsets at insulators, HSE06 was 0.73 eV off on average (36% of their size), mostly too low. That missed our marks, but beat predicting no change between like cases. HSE06's isotropic hyperfine couplings were a median of 22% from 9 measured ones. That missed our marks, but beat predicting no change between like cases. For amorphous HfO₂ on amorphous SiO₂, the HSE06 barrier for holes from amorphous HfO₂ into amorphous SiO₂, as a mean over its interfaces, is 0.37 eV (36%) under the median of 2 laboratories' measurements."], "members": [{"member": "2 La in place of 2 Hf beside it", "note": "With the passivant: In HSE06 these atoms have left their sites in the clean stack, by up to 3.3 Å: in charge 0, −1 and −2, Hf7 and Hf35. The energies and levels of such a charge include that rearrangement. With the passivant: In HSE06's charge 0 the stack has rebonded well beyond the defect, and an atom over 5 Å away has moved by over 1 Å. Its energy and levels include that rearrangement.", "HSE06": 4.58, "HISS": 5.25, "TASK": 3.77, "r²SCAN": 3.73}, {"member": "Cl", "note": "With the passivant: In HSE06 these atoms have left their sites in the clean stack, by up to 1.7 Å: in charge +3 and −1, Cl226. The energies and levels of such a charge include that rearrangement. With the passivant: In charge −1 the atoms ended in different forms in HSE06 and r²SCAN, so part of their difference is one of structure.", "HSE06": 5.08, "HISS": 5.83, "TASK": 4.24, "r²SCAN": 4.29}, {"member": "N", "note": "In HSE06's charge +5 the passivant has left the vacancy's neighbours, and bonds only to O224 and O219. The vacancy has itself moved or spread, so that charge's energies and levels include a rearrangement, which the bare defect's may lack. In HSE06's charge +4 the passivated vacancy has moved or spread, by the test that the bare one has. Such a charge's energies and levels include that rearrangement. With the passivant: In HSE06 these atoms have left their sites in the clean stack, by up to 1.8 Å: in charge +5 and +4, Hf7 and O224; in charge +3 and +2, O181. The energies and levels of such a charge include that rearrangement. With the passivant: In HSE06's charge +5 and +4 the stack has rebonded well beyond the defect, and an atom over 5 Å away has moved by over 1 Å. Its energy and levels include that rearrangement. With the passivant: In HSE06 the far atoms' potential fits the model of charge +5 poorly, so its correction is less sure.", "HSE06": 2.39, "HISS": 3.1, "TASK": 1.66, "r²SCAN": 1.65}], "agreement": {"margin": 0.05, "HISS against HSE06": {"on_each_member's_sign": {"agree": 3, "disagree": 0}, "on_each_pair's_order": {"agree": 3, "disagree": 0}, "mean_difference": 0.71, "mean_absolute_difference_as_percent_of_the_mean_size": 17.7, "mean_absolute_difference_in_changes_between_members_as_percent_of_their_mean_size": 3.0}, "TASK against HSE06": {"on_each_member's_sign": {"agree": 3, "disagree": 0}, "on_each_pair's_order": {"agree": 3, "disagree": 0}, "mean_difference": -0.793, "mean_absolute_difference_as_percent_of_the_mean_size": 19.8, "mean_absolute_difference_in_changes_between_members_as_percent_of_their_mean_size": 4.1}, "r²SCAN against HSE06": {"on_each_member's_sign": {"agree": 3, "disagree": 0}, "on_each_pair's_order": {"agree": 3, "disagree": 0}, "mean_difference": -0.793, "mean_absolute_difference_as_percent_of_the_mean_size": 19.8, "mean_absolute_difference_in_changes_between_members_as_percent_of_their_mean_size": 4.1}}}, {"quantity": "the level +3/+1 with the passivant, in eV over the valence edge of amorphous HfO₂", "methods_and_checks": ["Plane-wave PAW DFT, with waves that fade out about a cutoff of 510 eV and end at 561, the one k-point (¼, ¼, ¼) and 0.01 eV of Gaussian smearing. The meta-GGA r²SCAN and the screened hybrid HSE06 each relaxed all the atoms, at a fixed lattice. The learned potential PET-MAD proposed the forms. Each defect is in its lowest held charge, and a group such as OH is whole unless a note says otherwise. A layer's band edges are calculated apart, in the same functional on a k-mesh, and lined up by the potential at its inner atoms. They are the bulk material's, and lack a thin layer's confinement, though a monolayer's are those of the lone sheet. A crystal's have r²SCAN's shift from spin–orbit coupling, which nothing else has, and a glass's lie in the tails of its bands. Against 10 measured activation energies of H₂'s reaction with dangling bonds and of the H's loss, with zero-point terms, HSE06 was 0.35 eV off on average (16% of their size). That missed our marks, but beat predicting no change between like cases. The others' mean misses were: HISS 0.36 eV (17%), r²SCAN 0.39 eV (18%). At the Si and Ge of a channel, its barriers counted from H₂ in the gas were on average 0.33 eV too low (21%), and its energies to free an H atom 0.48 eV too high (18%). Some of the measured barriers count from H₂ dissolved in the oxide, which could move that first error by 0.1 eV (6%) either way. Those are all in Si, SiGe, SiC or SiO₂, and no other material's, passivant's or step's energy was checked. r²SCAN's anharmonic X–H stretches were on average 2.6% from 12 measured ones, some of them on free surfaces. That failed our check, as it did no better between like cases than predicting no change. Against 10 measured levels of dangling bonds at Si and SiC under SiO₂, HSE06 was 0.58 eV off on average (28% of the gap). That failed our check, as it did no better between like cases than predicting no change. On Si its +1/0 levels were on average 0.31 eV too low (28%), and its 0/−1 levels 0.13 eV too high (12%). On SiC those of a C adatom over a second-layer C, which may not be the measured centre, were 2.01 eV too high (62%). Against 46 measured levels of main-group defects in bulk crystals, placed in the middle of such stacks' channels, HSE06 gave a value for 43, and was 0.13 eV off on average (7% of the gap). That missed our marks, but beat predicting no change between like cases. Against 24 measured levels of transition metals placed likewise, HSE06 was 0.18 eV off on average (13% of the gap). That passed our check. Against 9 measured levels in insulators, which are less surely assigned, HSE06 gave a value for 7, and was 0.54 eV off on average (8% of the insulator's calculated gap), mostly too low. That missed our marks, but beat predicting no change between like cases. Against 36 measured valence offsets at insulators, HSE06 was 0.73 eV off on average (36% of their size), mostly too low. That missed our marks, but beat predicting no change between like cases. HSE06's isotropic hyperfine couplings were a median of 22% from 9 measured ones. That missed our marks, but beat predicting no change between like cases. For amorphous HfO₂ on amorphous SiO₂, the HSE06 barrier for holes from amorphous HfO₂ into amorphous SiO₂, as a mean over its interfaces, is 0.37 eV (36%) under the median of 2 laboratories' measurements."], "members": [{"member": "Cl", "note": "With the passivant: In HSE06 these atoms have left their sites in the clean stack, by up to 1.7 Å: in charge +3 and −1, Cl226. The energies and levels of such a charge include that rearrangement. With the passivant: In charge −1 the atoms ended in different forms in HSE06 and r²SCAN, so part of their difference is one of structure.", "HSE06": 0.82, "HISS": 1.26, "TASK": -0.05}, {"member": "H", "note": "In HSE06's charge +3 the passivant has left the vacancy's neighbours, and bonds only to O107. That charge's energies and levels are those of the open vacancy with the passivant beside it. In HSE06's charge +2 the passivant has left the vacancy's neighbours, and bonds only to O119. That charge's energies and levels are those of the open vacancy with the passivant beside it.", "HSE06": 2.94, "HISS": 3.45, "TASK": 2.28, "r²SCAN": 2.11}], "agreement": {"margin": 0.05, "HISS against HSE06": {"on_each_member's_sign": {"agree": 2, "disagree": 0}, "on_each_pair's_order": {"agree": 1, "disagree": 0}, "mean_difference": 0.475, "mean_absolute_difference_as_percent_of_the_mean_size": 25.3, "mean_absolute_difference_in_changes_between_members_as_percent_of_their_mean_size": 3.3}, "TASK against HSE06": {"on_each_member's_sign": {"agree": 1, "disagree": 0, "too_close_to_tell": 1}, "on_each_pair's_order": {"agree": 1, "disagree": 0}, "mean_difference": -0.765, "mean_absolute_difference_as_percent_of_the_mean_size": 40.7, "mean_absolute_difference_in_changes_between_members_as_percent_of_their_mean_size": 9.9}}}]}